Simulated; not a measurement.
{"formula": "GeTaS2", "space_group": "P6_3/mmc", "property": "electric field gradients and quadrupole couplings", "method": {"name": "r²SCAN", "program": "dft", "known_error": "In our tests on 74 crystals, 83 quadrupole couplings of various elements lay typically 10% from the measured ones, and within 25% four times in five, though small ones can be far off."}, "notes": ["The gradients are for atoms at rest. Vzz is the tensor's principal value of largest size. A coupling is the size of eQVzz/h, for the isotope's tabulated quadrupole moment Q (Stone, IAEA, INDC(NDS)-0833, 2021).", "Spin–orbit coupling is left out, which can move the gradients at and beside Ta. In our tests it moved some heavy elements' by next to nothing, and Bi's in Bi₂Se₃ by over half."], "caution": "Some of these results are doubtful; see the notes after them.", "values": {"sites": {"Ge": {"Vzz_1e21_V_per_m2": 7.07, "asymmetry": 0.0, "isotope": "73Ge", "quadrupole_coupling_size_MHz": 33.5, "highest_NQR_line_MHz": 5.58}, "Ta": {"Vzz_1e21_V_per_m2": -9.99, "asymmetry": 0.0, "isotope": "181Ta", "quadrupole_coupling_size_MHz": 766, "highest_NQR_line_MHz": 164}, "S": {"Vzz_1e21_V_per_m2": 2.48, "asymmetry": 0.0, "Vzz_axis": "along c (towards a neighbouring Ge)", "isotope": "33S", "quadrupole_coupling_size_MHz": 4.16, "highest_NQR_line_MHz": 2.08}}}, "structure": {"cell": {"a": 3.271, "c": 16.858}, "sites": [["Ge", "2a", 0, 0, 0], ["Ta", "2c", "1/3", "2/3", 0.25], ["S", "4e", 0, 0, 0.1568]], "relaxed_in": "r²SCAN", "starting_structure": "a calculated one from the Alexandria database"}, "ground_state": {"method": "r²SCAN", "program": "dft", "energy_above_hull_meV_per_atom": 130, "magnetic_order": "none"}, "notes_on_the_results": {"notes": ["By Löwdin's projections, S's p orbital along the axis of Vzz holds 1.46 electrons, and the two across it 1.50 each on average. These counts move charge from anions to cations, so they compare only between sites with like neighbours, and to about 0.03 electron. In our tests an imbalance of under 0.2 electron followed the gradient poorly.", "At Ge and Ta, a coarser mesh of k-points may change the gradient by up to a quarter, or by 0.04 × 10²¹ V/m² where it is small."]}, "run_times": {"this_property": ["r²SCAN single point with electric field gradients (8 atoms, 3,125 k-points): 13 s on 16 vCPUs (Intel Xeon).", "r²SCAN single point with electric field gradients (8 atoms, 1,444 k-points): 24 s on 4 vCPUs (Intel Xeon).", "r²SCAN single point (8 atoms, 675 k-points): 15 s on 4 vCPUs (Intel Xeon).", "Together these used 6.1 vCPU-minutes."]}}